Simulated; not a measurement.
{"formula": "AuIn5S8", "space_group": "F-43m", "property": "electronic permittivity and Born charges", "method": {"name": "HSE06 perturbation theory, with the ions held, on the structure from r²SCAN", "program": "dft", "known_error": "In our tests of HSE06 on 19 crystals without moments, the electronic permittivity was typically 2% from the measured one, and at worst 35% too low."}, "notes": ["The indices and the reflectance, at normal incidence, hold well below the gap and above the vibrations, and the polarisability is by Clausius and Mossotti's relation.", "Tensors have x along a and y in the plane of a and b, and a Born tensor is that of the atom at its site's listed position, with a row for each direction of the field. An element's sites are numbered in the structure's order.", "The structure's stability wasn't tested in HSE06.", "The remaining notes are on the crystal's structure and ground state.", "The ground state's two gaps alone don't show whether spin–orbit coupling has inverted the bands."], "caution": "Some of these results are doubtful; see the notes after them.", "values": {"electronic_permittivity": 7.28, "refractive_index": 2.7, "principal_refractive_indices": [2.698, 2.698, 2.698], "birefringence": 0.0, "reflectance_below_the_gap": 0.211, "electronic_polarisability_Å3_per_formula_unit": 51.7, "electronic_permittivity_tensor": [[7.28, 0, 0], [0, 7.28, 0], [0, 0, 7.28]], "born_charges_e": [{"site": "Au", "mean": 1.2}, {"site": "In1", "mean": 3.46}, {"site": "In2", "mean": 3.56, "tensor": [[3.56, 0.27, 0.27], [0.27, 3.56, 0.27], [0.27, 0.27, 3.56]]}, {"site": "S1", "mean": -2.5, "tensor": [[-2.5, -0.44, -0.44], [-0.44, -2.5, -0.44], [-0.44, -0.44, -2.5]]}, {"site": "S2", "mean": -2.23, "tensor": [[-2.23, -0.08, -0.08], [-0.08, -2.23, -0.08], [-0.08, -0.08, -2.23]]}]}, "structure": {"cell": {"a": 10.857}, "sites": [["Au", "4a", 0, 0, 0], ["In", "4c", 0.25, 0.25, 0.25], ["In", "16e", 0.6305, 0.6305, 0.6305], ["S", "16e", 0.3838, 0.3838, 0.3838], ["S", "16e", 0.8684, 0.8684, 0.8684]], "relaxed_in": "r²SCAN", "starting_structure": "a calculated one from the Alexandria database"}, "ground_state": {"method": "r²SCAN", "program": "dft", "energy_above_hull_meV_per_atom": 22, "magnetic_order": "none"}, "notes_on_the_results": {"notes": ["The DFT code puts the error of ε∞ from its k-points at 0.27, or 3.7% of its mean, which is within the 5% that we allow.", "Where the gap without exact exchange is narrow or closed, as it is here, HSE06's electronic permittivity can be far off.", "Spin–orbit coupling may invert the bands, and these values, which leave it out, could then be far off.", "The remaining notes are on the crystal's structure and ground state.", "In r²SCAN, a gap as narrow as this crystal's is often half the real one, or less."]}, "run_times": {"this_property": ["HSE06 single point (14 atoms, 3×3×3 k-mesh): 27 s on 16 vCPUs (Intel Xeon).", "HSE06 DFPT permittivity and Born charges with their ground state (14 atoms, 3×3×3 k-mesh, 6×6×6 k-mesh for the field's response in a reduced basis, 2×2×2 k-mesh for the exact exchange in that response): 8.6 min on 32 vCPUs (Intel Xeon).", "Together these used 4.7 vCPU-hours."]}}